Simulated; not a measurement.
{"formula": "Ba2Fe2N3", "space_group": "Cmce", "property": "surface energy and work function", "of": {"face": "(1 1 0)", "terminations": ["N, with Ba at 0.88 Å beneath it as cut", "Ba, with Fe at 0.13 Å beneath it as cut"]}, "method": {"name": "r²SCAN on a slab", "program": "dft", "known_error": "In our r²SCAN tests on four faces of Fe and Ni, work functions were 0.25 to 1.0 eV too low, and Fe's mean surface energy matched measurement; other magnets' are untested."}, "notes": ["The slab was started in the crystal's magnetic order, and no other was tried at the face.", "The surface stress is rough: in our test on one face of a metal, it went from 0.8 to 1.9 N/m with the mesh and the thickness.", "The moments are sizes, for each element's outermost atoms, however deep those lie. Each is within a sphere whose radius is about 0.4 of its atom's shortest bond, so a change in that bond at the face changes the value by that alone.", "The cut breaks 15.5 Ba–N (2.85 to 2.99 Å) and 2.6 Fe–N (1.84 Å) bonds per nm², for the two new faces together.", "The slab's two sides differ, so its energy and stress are their means, and any pair of numbers is in the order of the terminations.", "The slab is bare and stoichiometric. A learned potential (PET-OMat) chose its cut and starting positions, from which r²SCAN relaxed it, with its middle held. A reconstruction may have been missed, and no other thickness was tried.", "The remaining notes are on the crystal's structure and ground state.", "r²SCAN can give a metal moments that are too large, or that the real one lacks, and can choose the wrong order.", "r²SCAN puts the magnetic metals Cr, Fe and Co too low in energy beside many of their compounds, so this crystal's energy above the hull may be too high."], "caution": "The crystal's structure or ground state is in some doubt; see the notes after the results.", "values": {"mean_surface_energy_J_per_m2": 0.96, "work_function_eV": [2.52, 2.35], "mean_tensile_surface_stress_averaged_over_directions_N_per_m": -0.6, "outer_atoms_move_out_from_slab_middle_A": [{"N": -0.65}, {"Ba": -0.1}], "moment_within_spheres_of_topmost_atoms_μB": [{"Fe": 1.18}, {"Fe": 2.21}], "their_moment_within_spheres_in_the_crystal_μB": [{"Fe": 2.17}, {"Fe": 2.17}]}, "structure": {"cell": {"a": 8.535, "b": 10.407, "c": 5.754}, "sites": [["Ba", "8e", 0.25, 0.1175, 0.25], ["Fe", "8f", 0, 0.1526, 0.8394], ["N", "4a", 0, 0, 0], ["N", "8f", 0, 0.2151, 0.5476]], "relaxed_in": "r²SCAN", "starting_structure": "a calculated one from the Alexandria database", "slab": {"atoms": 56, "thickness_A": 13.2, "surface_cell": {"a": 5.75, "b": 13.46, "gamma": 90.0}}}, "ground_state": {"method": "r²SCAN", "program": "dft", "energy_above_hull_meV_per_atom": 3, "magnetic_order": "antiferromagnetic"}, "notes_on_the_results": {"notes": ["Another cut of this face gives 0.93 J/m².", "The remaining notes are on the crystal's structure and ground state.", "The crystal's relaxation moved far from the starting structure.", "The crystal's relaxation began in space group P2_1/c with 14 atoms in the primitive cell, and ended within 0.03 Å of the higher symmetry of space group Cmce.", "Without a U, r²SCAN may turn an insulating nitride with moments into a metal: in our tests HSE06 opened a gap of over 0.3 eV in 12 of 40 such metals."]}, "run_times": {"this_property": ["The learned potential PET-OMat, first guess at the structure, which DFT may not use (28 atoms): 12 s on 4 vCPUs (AMD EPYC).", "The learned potential PET-OMat, screening and relaxations of candidate slabs, 4 runs: from 1.7 min (at most 96 atoms, 1 face) to 8.9 min (at most 146 atoms, 6 faces) on 16 vCPUs (AMD EPYC), summing to 17 min.", "r²SCAN relaxation in a fixed cell, 5 runs (56 atoms, spin-polarised, cell with vacuum): from 6.3 min (21 k-points, 8 steps) to 18 min (35 k-points, 9 steps) on 16 vCPUs (Intel Xeon), summing to 49 min.", "r²SCAN single point, 8 runs (spin-polarised): from 97 s (28 atoms, 490 k-points) to 37 min (56 atoms, 70 k-points, cell with vacuum) on 16 vCPUs (Intel Xeon), summing to 73 min.", "Together these used 37 vCPU-hours.", "These runs were for 5 cuts of its faces together."]}}